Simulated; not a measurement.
{"formula": "LaAu4Ga2Al", "space_group": "R-3m", "property": "orbital make-up of the electronic states", "method": {"name": "r²SCAN, with Löwdin's projections of the states", "program": "our DFT code", "known_error": "In our tests on 61 crystals, our DFT code and VASP agreed within 0.05 eV on a centre and 1 point on a share nine times in ten, but another choice of orbitals often changes a share by 10 to 60% of itself, and typically moves a centre by 0.1 eV, or by 0.3 for an early metal's d and 0.7 for a metal's p."}, "notes": ["Our DFT code projects the states on free atoms' orbitals, made orthogonal by Löwdin's method, and our own script averages over energy, so counts and shares are approximate.", "A shell's centre is the mean energy of the middle 80% of its filled states, over all its element's atoms, and its marks are the means around their 10% and 90% points. Its count includes its share of the bonds, so a formally empty shell has one too.", "Energies are from the Fermi level, and states are counted down to −12 eV, or −17 for La 5d, Ga 4s, Ga 4p and Al 3p. A shell may have gaps between its marks, so its centre is a mean and needn't be a level. Weight in a distant band can pull a mark far out, and the centre too.", "Densities of states are of both spins, and are converged to about 5%, except beside narrow peaks and in dips. Those at the Fermi level are averaged over about 0.1 eV, so beside a steep edge they take in its tail.", "The rest of the states lies in shells that aren't named, such as most elements' outer s, or in no orbital, as between the atoms. Most metals' empty p shells aren't projected on, so their neighbours' counts and shares take in part of that weight.", "The d shell of La is wide enough to take in part of the neighbours' states, so its weight in the filled states and at the Fermi level can be too high.", "The f shell of La is empty in the free atom, so its count is mixed in from other states, and its weight in the filled states and at the Fermi level depends much on the projection.", "These states are calculated without spin–orbit coupling, which would split Au 5d."], "values": {"filled_shells": {"La 5d": {"electrons_per_atom": 2.2, "centre_eV": -2.57, "lower_mark_eV": -6.7, "upper_mark_eV": -0.3}, "La 4f": {"electrons_per_atom": 0.2, "centre_eV": -2.18, "lower_mark_eV": -5.6, "upper_mark_eV": -0.2}, "Au 5d": {"electrons_per_atom": 9.6, "centre_eV": -5.28, "lower_mark_eV": -6.7, "upper_mark_eV": -3.7}, "Ga 4s": {"electrons_per_atom": 1.4, "centre_eV": -6.39, "lower_mark_eV": -9.1, "upper_mark_eV": -1.6}, "Ga 4p": {"electrons_per_atom": 2.3, "centre_eV": -3.46, "lower_mark_eV": -7.2, "upper_mark_eV": -0.6}, "Al 3p": {"electrons_per_atom": 2.3, "centre_eV": -4.83, "lower_mark_eV": -8.6, "upper_mark_eV": -0.8}}, "states_at_the_fermi_level_per_eV_per_atom": 0.34, "mean_states_per_eV_per_atom_in_ranges_from_the_fermi_level": {"−1.5 to 0 eV": 0.36, "−0.3 to 0 eV": 0.34, "0 to 0.3 eV": 0.31, "0 to 1.5 eV": 0.35}, "shares_at_the_fermi_level_percent": {"Ga 4p": 28, "La 5d": 27, "Au 5d": 12, "Al 3p": 9, "Ga 4s": 4, "La 4f": 3, "the rest": 16}, "states_at_the_fermi_level_per_eV_per_atom_of_its_element": {"La 5d": 0.74, "La 4f": 0.088, "Au 5d": 0.083, "Ga 4s": 0.055, "Ga 4p": 0.38, "Al 3p": 0.25}}, "structure": {"cell": {"a": 4.473, "c": 27.15}, "sites": [["La", "3a", 0, 0, 0], ["Au", "6c", 0, 0, 0.1401], ["Au", "6c", 0, 0, 0.4034], ["Ga", "6c", 0, 0, 0.2516], ["Al", "3b", 0, 0, 0.5]], "relaxed_in": "r²SCAN", "starting_structure": "a calculated one from the Alexandria database"}, "ground_state": {"method": "r²SCAN", "program": "our DFT code", "energy_above_hull_meV_per_atom": 84, "magnetic_order": "none"}, "notes_on_the_results": {"notes": ["Within 1.5 eV of the Fermi level the density of states, per eV and atom and averaged over about 0.1 eV, is highest (0.44) at +0.70 eV. Within 1.5 eV of the Fermi level it is lowest (0.25) at +1.15 eV."]}, "run_times": {"this_property": ["Our DFT code, r²SCAN single point with density of states (8 atoms, 9×9×9 k-mesh, 17×17×17 k-mesh for the density of states): 25 s on 16 vCPUs (AMD EPYC)."]}}